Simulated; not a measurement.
{"formula": "Cs2KYBr6", "space_group": "P2_1/c", "property": "electric field gradients and quadrupole couplings", "method": {"name": "r²SCAN+rVV10", "program": "dft", "known_error": "In our tests on 74 crystals, 83 quadrupole couplings of various elements lay typically 10% from the measured ones, and within 25% four times in five, though small ones can be far off."}, "notes": ["The gradients are for atoms at rest. Vzz is the tensor's principal value of largest size. A coupling is the size of eQVzz/h, for the isotope's tabulated quadrupole moment Q (Stone, IAEA, INDC(NDS)-0833, 2021). A site's number counts its element's sites in the structure's order.", "The remaining notes are on the crystal's structure and ground state.", "The gap of a halide in r²SCAN+rVV10 is typically 25 to 35% too narrow, by our tests."], "caution": "Some of these results are doubtful; see the notes after them.", "values": {"sites": {"Cs": {"Vzz_1e21_V_per_m2": 2.52, "asymmetry": 0.89, "isotope": "133Cs", "quadrupole_coupling_size_MHz": 0.209, "highest_NQR_line_MHz": 0.041}, "K": {"Vzz_1e21_V_per_m2": -0.3, "asymmetry": 0.57, "isotope": "39K", "quadrupole_coupling_size_MHz": 0.439, "highest_NQR_line_MHz": 0.231}, "Y": {"Vzz_1e21_V_per_m2": 0.55, "asymmetry": 0.75}, "Br1": {"Vzz_1e21_V_per_m2": 7.86, "asymmetry": 0.19, "Vzz_axis": "towards a neighbouring Y", "isotope": "79Br", "quadrupole_coupling_size_MHz": 58.6, "highest_NQR_line_MHz": 29.5}, "Br2": {"Vzz_1e21_V_per_m2": 7.79, "asymmetry": 0.29, "Vzz_axis": "towards a neighbouring Y", "isotope": "79Br", "quadrupole_coupling_size_MHz": 58.1, "highest_NQR_line_MHz": 29.5}, "Br3": {"Vzz_1e21_V_per_m2": 8.37, "asymmetry": 0.35, "Vzz_axis": "towards a neighbouring Y", "isotope": "79Br", "quadrupole_coupling_size_MHz": 62.5, "highest_NQR_line_MHz": 31.8}}}, "structure": {"cell": {"a": 7.962, "b": 8.353, "c": 14.147, "beta": 124.52}, "sites": [["Cs", "4e", 0.271, 0.0617, 0.7512], ["K", "2a", 0, 0, 0], ["Y", "2d", 0.5, 0, 0.5], ["Br", "4e", 0.2001, 0.0076, 0.2653], ["Br", "4e", 0.2444, 0.6823, 0.0333], ["Br", "4e", 0.3509, 0.2181, 0.0323]], "relaxed_in": "r²SCAN+rVV10", "starting_structure": "a calculated one from the Alexandria database"}, "ground_state": {"method": "r²SCAN+rVV10", "program": "dft", "energy_above_hull_meV_per_atom": 10, "magnetic_order": "none"}, "notes_on_the_results": {"notes": ["By Löwdin's projections, Br1's p orbital along the axis of Vzz holds 1.79 electrons, and the two across it 1.85 each on average; Br2's p orbital along the axis of Vzz holds 1.79 electrons, and the two across it 1.85 each on average; Br3's p orbital along the axis of Vzz holds 1.79 electrons, and the two across it 1.86 each on average. These counts move charge from anions to cations, so they compare only between sites with like neighbours, and to about 0.03 electron. In our tests an imbalance of under 0.2 electron followed the gradient poorly.", "Where the asymmetry is near 1, Vzz's sign and axis say little."]}, "run_times": {"this_property": ["r²SCAN+rVV10 single point with electric field gradients (20 atoms, 60 k-points): 24 s on 16 vCPUs (Intel Xeon).", "r²SCAN+rVV10 single point (20 atoms, 60 k-points): 32 s on 16 vCPUs (Intel Xeon).", "Together these used 15 vCPU-minutes."]}}